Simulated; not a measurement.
{"formula": "TmZn5", "space_group": "P6_3/mmc", "property": "plasma frequency and Fermi velocity", "method": {"name": "r²SCAN", "program": "Our DFT code and BoltzTraP2 26.3.1", "known_error": "In our tests on 28 metals, its plasma frequencies missed the measured ones by 13% in the median and were mostly too high, most of all in the magnets Fe and FeSn, at 1.7 and 2.6 times the measured."}, "notes": ["BoltzTraP2 interpolated the bands from 1456 irreducible k-points. The sums over the Fermi surface are at 300 K, without spin–orbit coupling. The plasma frequency is Drude's, unscreened. All electrons are taken to have one mean free path λ, which isn't calculated. Correlations that make electrons heavier are left out.", "The remaining notes are on the crystal's structure and ground state.", "A real form can lie above another if it is made at high pressure or temperature. DFT can also misrank two forms, as r²SCAN puts rutile above anatase, and hcp Co above bcc.", "Tm is calculated as trivalent, with its 4f electrons held in the core, so their moment and levels are left out. Its PAW file is pslibrary's, regenerated with an added f projector that was set by agreement with VASP."], "structure": {"cell": {"a": 8.739, "c": 8.86}, "sites": [["Tm", "6h", 0.1901, 0.3802, 0.25], ["Zn", "2a", 0, 0, 0], ["Zn", "4f", "1/3", "2/3", 0.0144], ["Zn", "6g", 0.5, 0, 0], ["Zn", "6h", 0.5679, 0.1358, 0.25], ["Zn", "12k", 0.1605, 0.321, 0.5933]], "relaxed_in": "r²SCAN", "starting_structure": "a calculated one from the Materials Project"}, "values": {"plasma_frequency_eV": 3.15, "rms_fermi_velocity_1e5_m_per_s": 5.09, "resistivity_times_mean_free_path_1e-16_ohm_m2": 27.3, "lowest_plasma_frequency_eV": 3.13, "highest_plasma_frequency_eV": 3.16, "resistivity_times_mean_free_path_along_best_axis_1e-16_ohm_m2": 27.2, "resistivity_times_mean_free_path_along_worst_axis_1e-16_ohm_m2": 27.3}, "ground_state": {"method": "r²SCAN", "program": "our DFT code", "energy_above_hull_meV_per_atom": 11, "magnetic_order_without_4f_moments": "none"}, "notes_on_the_results": {"notes": ["The plasma frequency is 3.16 eV in the ab plane and 3.13 along c, with a root mean square of 3.15. On their own k-mesh, these sums have 0.24 states per eV and atom at the Fermi level.", "The resistivity times λ is 27.3 × 10⁻¹⁶ Ω m² in the ab plane and 27.2 along c, with a harmonic mean of 27.3.", "The remaining notes are on the crystal's structure and ground state.", "Another structure of this formula, one built by analogy in space group P6/mmm, lies 8 meV per atom below the crystal."]}, "run_times": {"this_property": ["Our DFT code, r²SCAN single point with band energies, 12 runs (36 atoms, 5×5×5 k-mesh): from 18 s (bands at 24 k-points) to 4.3 min (bands at 320 k-points) on 16 vCPUs, summing to 21 min.", "BoltzTraP2, band interpolation and Boltzmann transport, 6 runs (36 atoms, 10 bands): from 3 s (24 irreducible k-points) to 20 s (1,456 irreducible k-points) on 4 vCPUs (AMD EPYC), summing to 40 s.", "Together these used 5.7 vCPU-hours."]}}